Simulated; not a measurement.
{"material": "amorphous Si₅₀Na₃₅Li₁₅ oxide", "nominal_atomic_percent": {"Li": 6.67, "Na": 15.56, "O": 55.56, "Si": 22.22}, "how_its_cells_were_made": "The learned potential PET-MAD-S 1.6 cooled 6 melts of about 99 atoms (starting temperature 3500 to 4200 K) at 97 to 110 K/ps, with its pressure corrected to DFT's, to 45% of their starting temperature, and then to 300 K in a few ps. VASP, in r²SCAN+rVV10 without spin, then relaxed each glass's atoms and volume at 0 K. Springs kept the hot anions from pairing. So fast a quench leaves more disorder than a real glass has, and the composition may really crystallise or unmix.", "cell": "Number 6 of 6. One cell's values scatter about the glass's.", "atoms_in_the_cell": {"Li": 7, "Na": 15, "O": 55, "Si": 22}, "structure": {"method": "A learned potential's quench, last relaxed in r²SCAN+rVV10 by our DFT code.", "cubic_cell_side_angstrom": 10.958, "positions_angstrom": {"Li": [[5.07, 6.11, 9.79], [4.45, 3.04, 0.4], [0.77, 9.52, 0.91], [10.69, 6.4, 7.63], [7.32, 4.76, 10.87], [1.84, 2.38, 5.21], [6.04, 0.4, 10.06]], "Na": [[6.57, 8.37, 9.06], [10.23, 0.36, 3.03], [8.04, 1.79, 7.27], [10.11, 9.59, 9.09], [0.87, 2.06, 1.09], [3.03, 5.03, 7.82], [7.02, 1.91, 4.32], [9.86, 8.4, 5.13], [0.59, 5.77, 4.43], [5.67, 7.7, 1.85], [10.82, 0.38, 6.02], [9.49, 7.72, 2.32], [9.2, 4.29, 1.68], [4.82, 10.57, 5.1], [7.46, 2.09, 0.43]], "O": [[3.66, 0.92, 2.89], [2.93, 9.78, 4.0], [2.03, 1.05, 9.25], [8.46, 3.98, 4.37], [0.84, 8.04, 3.83], [0.17, 2.86, 9.61], [4.08, 10.28, 9.58], [0.91, 5.17, 6.9], [5.86, 6.53, 8.09], [2.21, 7.31, 8.43], [5.55, 4.26, 10.11], [1.14, 2.49, 7.19], [8.97, 6.34, 0.52], [7.5, 8.94, 1.64], [0.03, 3.55, 5.11], [9.19, 1.57, 5.04], [7.56, 5.9, 6.06], [6.6, 1.86, 9.18], [5.01, 5.03, 6.1], [9.43, 6.44, 4.22], [5.5, 3.64, 3.87], [9.91, 9.49, 0.47], [5.92, 1.43, 6.17], [2.1, 5.78, 2.09], [3.5, 7.35, 3.64], [0.33, 7.36, 10.37], [3.7, 2.74, 5.67], [6.94, 3.99, 1.63], [0.29, 4.98, 0.56], [6.02, 10.79, 3.05], [4.76, 5.53, 2.21], [10.19, 2.67, 2.75], [0.03, 8.22, 7.17], [1.37, 0.87, 4.42], [2.61, 3.49, 0.75], [6.82, 4.06, 7.75], [4.49, 2.95, 8.09], [8.23, 0.25, 1.62], [9.74, 3.58, 7.55], [2.56, 5.88, 10.48], [3.73, 0.55, 7.24], [7.58, 10.07, 10.11], [4.96, 7.89, 10.57], [1.35, 10.87, 1.97], [8.65, 3.58, 10.23], [10.17, 5.42, 9.21], [1.98, 9.79, 7.93], [5.34, 1.29, 0.81], [3.16, 4.8, 4.24], [10.5, 0.63, 8.23], [4.34, 9.84, 1.26], [8.43, 9.83, 4.0], [2.44, 8.63, 10.8], [2.49, 8.09, 5.94], [6.91, 5.89, 3.53]], "Si": [[4.02, 9.14, 10.79], [0.2, 3.78, 6.72], [4.58, 1.9, 6.85], [9.81, 3.8, 9.21], [9.72, 2.86, 4.26], [1.61, 8.34, 7.28], [1.92, 7.3, 10.02], [7.54, 10.18, 2.76], [0.65, 1.67, 8.59], [3.39, 5.87, 3.03], [5.94, 3.26, 8.91], [2.31, 8.32, 4.31], [1.93, 4.89, 0.71], [6.34, 5.45, 7.04], [2.22, 0.16, 3.28], [8.38, 9.9, 0.51], [6.11, 4.7, 2.74], [8.16, 5.58, 4.57], [4.83, 0.32, 1.93], [10.31, 6.08, 10.71], [2.97, 10.9, 8.53], [4.39, 4.04, 4.99]]}}, "density": {"method": "The volume that VASP's r²SCAN+rVV10 gave after the learned potential's quench.", "known_error": "It was 4% from the measured density (root mean square) in 45 oxide glasses and dense films.", "g_per_cm3": 2.39}, "thermal_conductivity": {"method": "Calculated by the harmonic theory of Allen and Feldman, in r²SCAN+rVV10 without spin, by our plane-wave PAW DFT code. That relaxed the cell's atoms again at its volume, to 0.003 eV/Å, and found its force constants by perturbation theory, at 500 eV and Γ. They were interpolated to 4×4×4 wavevectors, with the long-ranged forces of the Born charges. A mode's diffusivity sums its couplings to the others by the heat flux, and we gave that sum's delta function a Gaussian's standard deviation of 1.3 meV, which is four spacings of the lower half of the modes. The modes have Bose–Einstein statistics, and the structure is frozen at every temperature. Anharmonicity, the long free paths of sound waves, any electrons' heat and a film's interfaces are left out.", "known_error": "It usually reads low, and it failed its check on films. For about 55 bulk oxide glasses at room temperature, it gave a median 0.8 of the measured value, and 0.65 to 1.1 for eight in ten. About a quarter of those were measured as diffusivities, which we multiplied by our own heat capacities. For 19 oxide and nitride films the median was 0.8 too, but that range was 0.5 to 1.6, and it predicted the changes between one laboratory's films no better than assuming none. In–Zn and In–Ga–Zn oxides read 0.45 to 0.75, and no oxide of Hf or Zr could be checked. Other temperatures are nearly unchecked, and the cold values can be much lower still, as Si₃N₄'s was at 100 K.", "at_300_k_w_per_m_k": 0.772, "along_x_y_and_z_at_300_k_w_per_m_k": [0.706, 0.757, 0.853], "by_temperature_w_per_m_k": {"100 K": 0.418, "150 K": 0.564, "200 K": 0.659, "250 K": 0.724, "300 K": 0.772, "400 K": 0.836, "500 K": 0.876, "600 K": 0.902}}, "dielectric_response": {"method": "Perturbation theory in r²SCAN+rVV10 by our DFT code, on a shifted 2×2×2 mesh, with the ions' part from the harmonic modes at Γ. One soft mode can dominate that part in a cell.", "known_error": "These weren't themselves checked against measurements. In 356 oxide cells both constants were a median 2% above those of a method in VASP, whose static constant erred by about 25% against measured oxides. That one was 1.6 to 1.8 times too high for five of nine films with much La or Zr, and only 0.4 to 0.6 of the four highest measured constants, those of Nb₂O₅, SrTa₂O₆, LaLuO₃ and a bismuth borate.", "electronic_dielectric_constant": 2.27, "static_dielectric_constant": 6.33, "mean_born_charges_e": {"Li": 1.03, "Na": 1.07, "O": -1.58, "Si": 2.9}}, "run_times": ["r²SCAN+rVV10 relaxation, perturbation theory with a field and Allen–Feldman sums in our DFT code (99 atoms): 471 s on 16 vCPUs (AMD EPYC)."]}